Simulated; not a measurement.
{"guest": "Al", "face": "NiAl(110)", "about": "Al in place of Ni, from the face inwards. That bears on whether it gathers at the face of a growing film of NiAl, or is buried in it. The face was cut from the crystal with a = 2.88 Å, with Al and Ni outermost.", "method": "Plane-wave PAW DFT in VASP 6.6.1, with its usual datasets at 450 eV. rev-vdW-DF2 made the structures, from the proposals of the learned potential PET-MAD. RPBE, BEEF-vdW and r²SCAN+rVV10 are single points on those, with all lengths scaled to each one's own lattice. The face is an ideal one, in a small cell with no other defect, and energies are electronic unless they say otherwise. The slab is Al36Ni36, 10.3 Å thick with its lowest 24 atoms held, in a cell of 0.70 nm² by 23.7 Å. Its k-mesh is 3×3 for structures and 4×4 shifted for energies, which are extrapolated from a Gaussian smearing of 0.2 eV, and have a dipole correction. The slab's runs have no spin, and each state was tested for a magnet from one start in rev-vdW-DF2. Against rev-vdW-DF2's, lengths are +1.3% in RPBE, +0.7% in BEEF-vdW, -0.7% in r²SCAN+rVV10. The guest is counted from solid Al, and the atom that it replaces from ferromagnetic solid Ni, which needn't be in equilibrium with this compound.", "search": "One Ni atom was replaced in each of 3 of its planes. At each site, PET-MAD relaxed 32 starts up to 1.5 Å off the site, and DFT the lowest one or two that stayed within 2.4 Å of it and left the other atoms on theirs. Any structure in which whole planes of the film had slid was set aside, even if lower, since these values are for the unfaulted film. The guest may be lower between the atoms, on top of the face, or where a neighbour has filled the site, none of which is sought here, and nor is any barrier.", "known_errors": ["Our check against measurements, mostly quoted ones, had only lone atoms in pure metals, with no halogen and only two on a lattice site. It added the interstitials' zero-point energies. For the deepest H's energy against the enthalpy of solution in the bulk, in 14 cases (H), rev-vdW-DF2 was off by a mean 0.11 eV (24% of their mean size), and by 21% in the changes between them, which met our mark. The first figure is 42% in RPBE, 52% in BEEF-vdW and 23% in r²SCAN+rVV10. For the face's state against the deepest, beside the enthalpy of segregation, in 15 cases (C, S, Si and H), rev-vdW-DF2 was off by a mean 0.29 eV (23% of their mean size), and by 56% in the changes between them, which missed our mark. The first figure is 25% in RPBE, 25% in BEEF-vdW and 30% in r²SCAN+rVV10. Those on a lattice site were off by 0.70 eV (50%) and 0.75 eV (79%), against measurements that we had marked beforehand as weak.", "In random samples, the differences between a case's states and tops moved by a mean 0.01 eV (1% of their mean size) and at most 0.10 eV, in 174 cases, with two more k-points each way in rev-vdW-DF2. Lone atoms' formation energies then moved by a mean 0.01 eV (1% of their mean size) and at most 0.14 eV, in 171 cases. The Bader charges' grid wasn't tested.", "Our DFT code, a second code with its own datasets, differed on the energies between states and tops by a mean 0.02 eV (1% of their mean size) and at most 0.14 eV, in 122 cases, and in r²SCAN+rVV10 by a mean 0.02 eV (1% of their mean size) and at most 0.15 eV, in 122 cases. It didn't repeat the formation energies.", "On lattice sites, a larger slab moved those differences in rev-vdW-DF2 by a mean 0.11 eV (13% of their mean size) and at most 0.53 eV, in 18 cases, and the formation energies by a mean 0.09 eV (5% of their mean size) and at most 0.59 eV, in 20 cases.", "Between the atoms, a larger slab moved those differences in rev-vdW-DF2 by a mean 0.08 eV (4% of their mean size) and at most 0.37 eV, in 9 cases, and the formation energies by a mean 0.05 eV (4% of their mean size) and at most 0.20 eV, in 9 cases.", "With three times the starts, on the same potential, 1 of 119 states and 1 of 15 tops were new or over 0.05 eV lower."], "sites": [{"site_under_the_outermost_atoms_Å": 0.2, "the_guest_lies": "in the site", "formation_energy_eV": {"rev-vdW-DF2": 0.45, "RPBE": 0.49, "BEEF-vdW": 0.53, "r²SCAN+rVV10": 0.39, "range": "0.14 eV, 30% of their mean size", "signs": "agree"}, "energy_over_that_at_4.2_Å_eV": {"rev-vdW-DF2": -1.28, "RPBE": -1.12, "BEEF-vdW": -1.13, "r²SCAN+rVV10": -1.3, "range": "0.18 eV, 15% of their mean size", "signs": "agree"}, "in_rev-vdW-DF2": {"move_off_the_site_Å": 0.63, "height_over_the_clean_face's_outermost_atoms_Å": 0.44, "nearest_neighbours_Å": {"Al": [2.64, 2.64, 2.67, 2.67, 2.93, 2.93], "Ni": [2.75, 2.75]}, "bader_charge_e": 0.08, "largest_move_of_a_film_atom_Å": 0.2, "it_and_its_neighbours_Å": "Al 0.00 0.00 0.44; Al 1.53 2.11 0.01; Al -1.53 -2.11 0.01; Al 2.54 -0.65 -0.02; Al -2.55 0.65 -0.02; Ni -0.91 2.53 -0.13; Ni 0.91 -2.53 -0.13; Al -0.47 1.33 -2.13; Al 0.47 -1.33 -2.13"}}, {"site_under_the_outermost_atoms_Å": 2.1, "the_guest_lies": "in the site", "formation_energy_eV": {"rev-vdW-DF2": 1.28, "RPBE": 1.24, "BEEF-vdW": 1.27, "r²SCAN+rVV10": 1.26, "range": "0.04 eV, 3% of their mean size", "signs": "agree"}, "energy_over_that_at_4.2_Å_eV": {"rev-vdW-DF2": -0.45, "RPBE": -0.38, "BEEF-vdW": -0.39, "r²SCAN+rVV10": -0.43, "range": "0.07 eV, 17% of their mean size", "signs": "agree"}, "in_rev-vdW-DF2": {"move_off_the_site_Å": 0.23, "height_over_the_clean_face's_outermost_atoms_Å": -1.91, "nearest_neighbours_Å": {"Ni": [2.58, 2.58, 2.82, 2.82, 3.01, 3.01], "Al": [2.6, 2.6, 2.62, 2.62, 2.69, 2.69, 2.71, 2.71]}, "bader_charge_e": 0.49, "largest_move_of_a_film_atom_Å": 0.3, "it_and_its_neighbours_Å": "Al 0.00 0.00 -1.91; Ni 1.83 0.65 -0.22; Ni -1.83 -0.65 -0.22; Al 1.48 2.12 -2.13; Al -1.48 -2.12 -2.13; Al -2.51 0.71 -2.12; Al 2.51 -0.71 -2.12; Al -0.52 1.46 0.28; Al 0.52 -1.46 0.28; Al 0.49 -1.38 -4.20; Al -0.49 1.38 -4.20; Ni -0.94 2.65 -2.12; Ni 0.94 -2.65 -2.12; Ni -1.91 -0.67 -4.14; Ni 1.91 0.67 -4.14"}}, {"site_under_the_outermost_atoms_Å": 4.2, "the_guest_lies": "in the site", "formation_energy_eV": {"rev-vdW-DF2": 1.73, "RPBE": 1.61, "BEEF-vdW": 1.66, "r²SCAN+rVV10": 1.69, "range": "0.12 eV, 7% of their mean size", "signs": "agree"}, "in_rev-vdW-DF2": {"move_off_the_site_Å": 0.07, "height_over_the_clean_face's_outermost_atoms_Å": -4.08, "nearest_neighbours_Å": {"Al": [2.59, 2.59, 2.61, 2.61, 2.62, 2.62, 2.63, 2.63], "Ni": [2.73, 2.73, 2.8, 2.8, 2.88, 2.88]}, "bader_charge_e": 0.11, "largest_move_of_a_film_atom_Å": 0.19, "it_and_its_neighbours_Å": "Al 0.00 0.00 -4.08; Al -1.47 -2.13 -4.15; Al 1.47 2.13 -4.15; Al -2.51 0.71 -4.15; Al 2.51 -0.71 -4.15; Al -0.50 1.43 -1.95; Al 0.51 -1.43 -1.95; Al 0.50 -1.41 -6.25; Al -0.50 1.41 -6.25; Ni -1.86 -0.65 -2.19; Ni 1.86 0.65 -2.19; Ni 0.95 -2.64 -4.11; Ni -0.94 2.64 -4.11; Ni 1.88 0.67 -6.15; Ni -1.88 -0.67 -6.15"}}], "run_times": ["rev-vdW-DF2 single points on a crystal at several volumes in VASP, 3 runs (1 to 2 atoms): 356 to 381 s each on 16 vCPUs (AMD EPYC).", "RPBE single points on a crystal at several volumes in VASP, 3 runs (1 to 2 atoms): 19 to 41 s each on 16 vCPUs (AMD EPYC).", "BEEF-vdW single points on a crystal at several volumes in VASP, 3 runs (1 to 2 atoms): 347 to 385 s each on 16 vCPUs (AMD EPYC).", "r²SCAN+rVV10 single points on a crystal at several volumes in VASP, 3 runs (1 to 2 atoms): 86 to 106 s each on 16 vCPUs (AMD EPYC).", "a search with the learned potential PET-MAD, 4 runs (72 atoms): 53 to 58 s each on 16 vCPUs (AMD EPYC, Intel Xeon).", "rev-vdW-DF2 relaxation of a slab in VASP, with the learned potential PET-MAD choosing the steps, 5 runs (72 atoms): 704 to 1,106 s each on 16 vCPUs (AMD EPYC).", "rev-vdW-DF2 single point on a slab in VASP, with Bader's charges by critic2, 4 runs (72 atoms): 365 to 735 s each on 16 vCPUs (AMD EPYC, Intel Xeon).", "RPBE, BEEF-vdW and r²SCAN+rVV10 single points on a slab in VASP, 4 runs (72 atoms): 2,386 to 4,097 s each on 16 vCPUs (AMD EPYC).", "rev-vdW-DF2 test for spin in VASP, 4 runs (72 atoms): 1,218 to 1,716 s each on 16 vCPUs (AMD EPYC)."]}